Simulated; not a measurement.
{"material": "amorphous Lu₀.₇Hf₀.₃O₁.₆₅ on GaN", "family": "amorphous insulators on GaN and silicon carbide", "design": {"channel": "GaN", "host": "Lu", "guest": "Hf", "share": 0.3, "nitrogen": 0}, "what": "one cell of amorphous Lu₀.₇Hf₀.₃O₁.₆₅", "formula": "Hf11Lu26O61", "method": "Quenched from the melt with the learned potential PET-MAD, which also gave the vibrations, and relaxed with its cell in r²SCAN (our DFT code). The gap with vibrations is from one snapshot, so its difference from the gap at rest is noisy. A gap is at Γ. It passes over one filled level for every 20 anions, and up to as many empty ones that are spread over fewer than ten atoms. The optical permittivity is from r²SCAN in VASP.", "check_against_measurements": {"summary": "Barriers for holes were compared with 18 photoemission values from three groups, mostly of simple oxides on GaN. A change of insulator within one group's values was 0.63 eV off, against 1.03 eV for predicting no change, but among the metal oxides alone it was hardly better than predicting no change. Barriers for electrons failed the same check (1.6 eV off, no better than no change), and oxynitrides, the interface's own dipole and the other properties are unchecked.", "properties": {"barrier for holes": {"bar": "missed, with an error in a change of 0.63 eV, where 0.5 was allowed and predicting no change gives 1.03", "least_change_taken_as_resolved": "0.65 eV"}}, "failed": {"barrier for electrons": "an error in a change of 1.63 eV, against a bar of 0.50 and 1.60 for predicting no change"}}, "known_limit": "Against 12 measured cases on GaN and SiC, ten of this method's conduction edges were within about 0.8 eV, as often high as low. MgO's was about 3 eV too low, and that of an oxide of Al and Ti 1.5 eV too high. So a change in the barrier for electrons between insulators was no better than predicting none.", "caveats": ["By our own rule, a cell is partly crystallised if its cations' strongest Bragg peak is over half a perfect crystal's. Glassy ones have 0.15 to 0.4 of it, and some lie between.", "The hybrid's gaps of these glasses can miss those of real films by about 2 eV either way. Silica's is 9.9 eV against a measured 8.9 (Afanas'ev and Stesmans, 2000), and MgO's barriers on GaN are 2.3 eV for holes and 0.1 for electrons, against a measured 1.2 and 2.8 (Supardan and colleagues, 2019)."], "quench_ps": 14.7, "partly_crystallised": true, "density_g_cm3": 9.468, "optical_permittivity_zz": 3.847, "gap_ev": {"r2scan": 4.081, "hse06": 5.264, "dielectric_dependent_pbe0": 6.093, "dielectric_dependent_pbe0_with_vibrations": 5.912}, "cations": {"Hf": {"anions_around": 6.091, "median_bond_angstrom": 2.104}, "Lu": {"anions_around": 6.462, "median_bond_angstrom": 2.241}}, "largest_force_left_ev_angstrom": 0.01, "structure_from_learned_potential": {"lattice_angstrom": [[10.962, 0.0, 0.0], [0.0, 10.962, 0.0], [0.0, 0.0, 10.962]], "sites_fractional": [["Hf", 0.6539, 0.362, 0.9653], ["O", 0.0924, 0.1649, 0.2866], ["O", 0.3703, 0.2299, 0.6755], ["Lu", 0.1963, 0.647, 0.7968], ["Hf", 0.166, 0.8245, 0.4675], ["Lu", 0.6233, 0.7116, 0.4252], ["Lu", 0.0445, 0.5906, 0.2922], ["Lu", 0.7499, 0.5938, 0.1578], ["O", 0.8843, 0.4854, 0.2583], ["O", 0.9863, 0.7682, 0.3993], ["O", 0.9019, 0.0656, 0.6323], ["Lu", 0.8682, 0.0349, 0.0046], ["O", 0.9096, 0.8715, 0.9096], ["O", 0.5116, 0.9916, 0.9768], ["O", 0.5454, 0.4852, 0.856], ["Lu", 0.1524, 0.0282, 0.1749], ["Lu", 0.3625, 0.543, 0.5284], ["O", 0.6211, 0.8696, 0.7677], ["Hf", 0.926, 0.464, 0.8766], ["Lu", 0.5806, 0.8747, 0.1322], ["O", 0.3891, 0.3938, 0.4139], ["O", 0.6603, 0.7397, 0.0072], ["O", 0.5085, 0.662, 0.588], ["O", 0.3965, 0.9852, 0.7557], ["Lu", 0.5113, 0.4055, 0.244], ["Hf", 0.9348, 0.6571, 0.58], ["O", 0.1718, 0.8252, 0.9105], ["O", 0.1447, 0.2363, 0.5234], ["Lu", 0.6953, 0.1349, 0.2748], ["Hf", 0.7606, 0.7811, 0.845], ["Hf", 0.874, 0.8666, 0.2678], ["O", 0.2442, 0.6589, 0.4058], ["Lu", 0.2555, 0.0875, 0.6184], ["O", 0.387, 0.5459, 0.16], ["Hf", 0.4951, 0.2592, 0.5357], ["Hf", 0.473, 0.8335, 0.659], ["O", 0.756, 0.9813, 0.1458], ["Lu", 0.4724, 0.6189, 0.9817], ["O", 0.7782, 0.6058, 0.8338], ["O", 0.131, 0.4157, 0.2455], ["Lu", 0.9709, 0.3234, 0.1683], ["O", 0.0026, 0.9188, 0.1379], ["O", 0.5065, 0.4214, 0.6221], ["O", 0.8595, 0.7945, 0.6808], ["O", 0.6178, 0.283, 0.3906], ["Lu", 0.6573, 0.5198, 0.6989], ["Lu", 0.3218, 0.7148, 0.2267], ["O", 0.4875, 0.7847, 0.2978], ["O", 0.3233, 0.884, 0.5486], ["O", 0.7586, 0.3789, 0.7998], ["O", 0.133, 0.075, 0.7813], ["O", 0.0984, 0.984, 0.527], ["Lu", 0.9682, 0.1357, 0.4549], ["O", 0.2764, 0.2848, 0.9349], ["Lu", 0.3862, 0.3799, 0.7972], ["Lu", 0.4299, 0.957, 0.3848], ["O", 0.9783, 0.5375, 0.7078], ["O", 0.7652, 0.5872, 0.5372], ["O", 0.618, 0.2572, 0.1263], ["O", 0.3805, 0.7447, 0.8044], ["O", 0.5662, 0.8902, 0.5086], ["O", 0.4017, 0.792, 0.0577], ["O", 0.3493, 0.2887, 0.1811], ["O", 0.7582, 0.1173, 0.8734], ["O", 0.5166, 0.0416, 0.2311], ["Lu", 0.5735, 0.0773, 0.8061], ["O", 0.9162, 0.7012, 0.153], ["Hf", 0.1152, 0.2156, 0.9001], ["Hf", 0.0409, 0.7577, 0.0282], ["O", 0.8398, 0.0079, 0.3715], ["Lu", 0.0632, 0.3906, 0.6063], ["O", 0.0175, 0.5259, 0.4739], ["Lu", 0.4429, 0.1581, 0.0677], ["O", 0.7231, 0.7691, 0.2687], ["O", 0.8875, 0.3073, 0.5442], ["O", 0.1033, 0.7527, 0.6328], ["Lu", 0.8108, 0.2128, 0.7019], ["O", 0.8257, 0.4156, 0.0298], ["O", 0.2449, 0.4907, 0.671], ["Lu", 0.0061, 0.9317, 0.7068], ["O", 0.5984, 0.4939, 0.0794], ["O", 0.0623, 0.3863, 0.9939], ["O", 0.6402, 0.5356, 0.3227], ["O", 0.2754, 0.0434, 0.0294], ["O", 0.1545, 0.6675, 0.139], ["O", 0.3048, 0.5326, 0.917], ["O", 0.0292, 0.6184, 0.9157], ["Hf", 0.3434, 0.9051, 0.9206], ["O", 0.8519, 0.2465, 0.3003], ["O", 0.9991, 0.3054, 0.784], ["Lu", 0.2418, 0.4349, 0.0766], ["O", 0.5201, 0.2448, 0.9008], ["O", 0.6254, 0.1765, 0.6377], ["Lu", 0.2405, 0.277, 0.3514], ["O", 0.3741, 0.1367, 0.4495], ["O", 0.0188, 0.1508, 0.042], ["Lu", 0.7859, 0.4084, 0.4062], ["O", 0.2412, 0.9008, 0.3039]]}, "structure_after_r2scan": {"lattice_angstrom": [[10.915, 0.267, -0.236], [0.267, 10.998, 0.31], [-0.236, 0.31, 10.961]], "sites_fractional": [["Hf", 0.6565, 0.3668, 0.9668], ["O", 0.0941, 0.1691, 0.2862], ["O", 0.3894, 0.2175, 0.6821], ["Lu", 0.1803, 0.6373, 0.7955], ["Hf", 0.1669, 0.8262, 0.4653], ["Lu", 0.6217, 0.7099, 0.4272], ["Lu", 0.0424, 0.5896, 0.2942], ["Lu", 0.7423, 0.6071, 0.1619], ["O", 0.8824, 0.4857, 0.2578], ["O", 0.9876, 0.768, 0.4019], ["O", 0.9152, 0.0671, 0.6432], ["Lu", 0.863, 0.035, 0.0046], ["O", 0.9038, 0.8747, 0.9121], ["O", 0.4904, 0.0005, 0.9699], ["O", 0.5432, 0.4927, 0.8522], ["Lu", 0.1421, 0.0313, 0.175], ["Lu", 0.3622, 0.5401, 0.5289], ["O", 0.622, 0.8722, 0.7654], ["Hf", 0.9291, 0.4561, 0.878], ["Lu", 0.571, 0.8817, 0.1254], ["O", 0.3864, 0.3956, 0.4132], ["O", 0.6607, 0.7462, 0.0082], ["O", 0.5075, 0.6572, 0.593], ["O", 0.3953, 0.9797, 0.7464], ["Lu", 0.513, 0.4072, 0.2413], ["Hf", 0.938, 0.6608, 0.5786], ["O", 0.156, 0.8225, 0.8945], ["O", 0.1477, 0.2382, 0.5229], ["Lu", 0.6946, 0.1349, 0.2752], ["Hf", 0.7634, 0.7793, 0.8451], ["Hf", 0.8714, 0.8681, 0.2668], ["O", 0.2445, 0.6615, 0.4043], ["Lu", 0.2619, 0.0849, 0.6153], ["O", 0.3879, 0.5521, 0.1555], ["Hf", 0.4991, 0.2586, 0.5336], ["Hf", 0.4732, 0.8279, 0.6617], ["O", 0.7492, 0.9847, 0.144], ["Lu", 0.4645, 0.6262, 0.9743], ["O", 0.7777, 0.603, 0.8348], ["O", 0.1297, 0.4196, 0.246], ["Lu", 0.9716, 0.3221, 0.1718], ["O", 0.0023, 0.9142, 0.1412], ["O", 0.5138, 0.4143, 0.6221], ["O", 0.8717, 0.7911, 0.6883], ["O", 0.6183, 0.2812, 0.389], ["Lu", 0.6549, 0.5239, 0.6969], ["Lu", 0.3218, 0.7175, 0.2246], ["O", 0.4857, 0.791, 0.2912], ["O", 0.3251, 0.8824, 0.5441], ["O", 0.763, 0.3777, 0.799], ["O", 0.1578, 0.0634, 0.7904], ["O", 0.1023, 0.9841, 0.5293], ["Lu", 0.969, 0.1358, 0.4601], ["O", 0.2853, 0.2821, 0.9349], ["Lu", 0.3905, 0.3784, 0.7958], ["Lu", 0.428, 0.9578, 0.3806], ["O", 0.9968, 0.5398, 0.7158], ["O", 0.7683, 0.5948, 0.5416], ["O", 0.6132, 0.2606, 0.1263], ["O", 0.3783, 0.7478, 0.808], ["O", 0.5659, 0.8823, 0.5086], ["O", 0.3888, 0.8004, 0.0518], ["O", 0.3504, 0.2944, 0.1825], ["O", 0.7469, 0.1153, 0.8699], ["O", 0.5141, 0.0454, 0.2277], ["Lu", 0.5589, 0.0874, 0.7979], ["O", 0.9121, 0.705, 0.1519], ["Hf", 0.1299, 0.2002, 0.9105], ["Hf", 0.0358, 0.7561, 0.0265], ["O", 0.8476, 0.0071, 0.3698], ["Lu", 0.0656, 0.385, 0.6125], ["O", 0.016, 0.5264, 0.4782], ["Lu", 0.437, 0.1678, 0.0612], ["O", 0.724, 0.7708, 0.2757], ["O", 0.89, 0.3076, 0.5484], ["O", 0.11, 0.749, 0.6296], ["Lu", 0.8133, 0.2101, 0.7073], ["O", 0.8322, 0.3972, 0.0276], ["O", 0.2478, 0.4847, 0.6688], ["Lu", 0.0199, 0.9207, 0.7166], ["O", 0.6047, 0.4979, 0.0785], ["O", 0.0697, 0.3764, 0.9974], ["O", 0.6344, 0.5385, 0.3251], ["O", 0.2551, 0.0531, 0.0246], ["O", 0.1544, 0.6642, 0.1424], ["O", 0.3049, 0.5293, 0.9149], ["O", 0.0225, 0.6141, 0.9263], ["Hf", 0.3226, 0.9158, 0.9073], ["O", 0.8494, 0.2471, 0.3036], ["O", 0.0062, 0.2971, 0.7891], ["Lu", 0.2389, 0.4419, 0.0784], ["O", 0.5274, 0.2513, 0.9004], ["O", 0.6355, 0.1695, 0.6323], ["Lu", 0.243, 0.2775, 0.3509], ["O", 0.3791, 0.1363, 0.4518], ["O", 0.0116, 0.1481, 0.0397], ["Lu", 0.7851, 0.4051, 0.4033], ["O", 0.2401, 0.9017, 0.3028]]}, "run_times": ["r²SCAN and HSE06 on the channel's crystal in our DFT code (4 atoms): 11 s on 16 vCPUs (Intel Xeon).", "melt, quench and vibrations of the glass with PET-MAD, 6 runs (98 atoms): 1,496 to 2,487 s each on 4 vCPUs (AMD EPYC, Intel Xeon).", "r²SCAN relaxation of the glass in our DFT code, 6 runs (98 atoms): 164 to 827 s each on 16 vCPUs (AMD EPYC, Intel Xeon).", "levels of the glass in our DFT code, once with HSE06 and twice with dielectric-dependent PBE0, 6 runs (98 atoms): 479 to 1,295 s each on 16 vCPUs (AMD EPYC, Intel Xeon).", "melt and quench of the insulator on the channel with PET-MAD, 10 runs (283 atoms): 950 to 2,119 s each on 16 vCPUs (AMD EPYC, Intel Xeon).", "r²SCAN relaxation of the stack in our DFT code, 10 runs (373 atoms): 383 to 967 s each on 16 vCPUs (AMD EPYC, Intel Xeon)."]}